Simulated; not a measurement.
{"formula": "Rb3TiF6", "space_group": "P-1", "property": "band gap", "method": {"name": "HSE06, without phonons or spin–orbit coupling", "program": "dft", "known_error": "In our tests on 44 magnetic insulators of 3d metals, HSE06 missed the measured gap, mostly an edge of absorption, by 0.7 eV on average, and was usually too wide."}, "notes": ["The least direct gap is taken within one spin.", "Excitations within a partly filled d shell can absorb light far below this gap.", "Coordinates of k are in the reciprocal axes of the conventional cell.", "The remaining notes are on the crystal's structure and ground state.", "r²SCAN+U can choose the wrong magnetic order, or give one to a crystal that really has none.", "A U can give moments to a compound with one d electron that really has none, as it does the metal SrVO₃, and VO₂, whose ions really pair.", "With a U, an order of the d orbitals can distort a crystal far more than it really does."], "caution": "The crystal's structure or ground state is in some doubt; see the notes after the results.", "structure": {"cell": {"a": 6.154, "b": 6.293, "c": 6.532, "alpha": 61.9, "beta": 62.64, "gamma": 62.51}, "sites": [["Rb", "1a", 0, 0, 0], ["Rb", "2i", 0.257, 0.2365, 0.267], ["Ti", "1h", 0.5, 0.5, 0.5], ["F", "2i", 0.2103, 0.368, 0.6537], ["F", "2i", 0.2844, 0.7712, 0.6585], ["F", "2i", 0.3857, 0.7376, 0.2068]], "relaxed_in": "r²SCAN+U (U = 1.4 eV on Ti)", "starting_structure": "a calculated one from the Alexandria database"}, "values": {"band_gap_eV": 3.34, "gap_type": "indirect, but nearly direct", "valence_top_at": "zone-boundary point k = (0, 0.5, 0.5)", "conduction_bottom_at": "Γ", "least_direct_gap_eV": 3.36, "least_direct_gap_at": "zone-boundary point k = (0, 0.5, 0.5)", "sizes_of_the_largest_moments_within_atomic_spheres_μB": {"Ti": 0.72}}, "ground_state": {"method": "r²SCAN+U", "program": "dft", "energy_above_hull_meV_per_atom": 0, "band_gap_eV": 2.06, "magnetic_order": "ferromagnetic", "kind_of_order_is_decided_in_this_method": false}, "notes_on_the_results": {"notes": ["Both edges belong to the majority spin.", "The remaining notes are on the crystal's structure and ground state.", "The crystal's relaxation began in space group C2/m with 10 atoms in the primitive cell, and didn't keep that symmetry.", "The magnetic order is undecided, since the lowest states are too close to rank with confidence."]}, "run_times": {"this_property": ["HSE06 single point with band energies (10 atoms, 60 k-points, bands at 6 k-points, spin-polarised): 43 s on 16 vCPUs (AMD EPYC)."]}}